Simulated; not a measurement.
{"formula": "NbW2Si6", "space_group": "C222", "property": "Bader charges", "method": {"name": "r²SCAN, with Bader's analysis of the density", "program": "our DFT code", "known_error": "In our tests on over 100 crystals, our DFT code's and VASP's mean charges of an element differed by 0.01 e in the median, and by about 0.3 e at most, in perchlorates, where our DFT code's match a calculation with all the electrons."}, "notes": ["Sites are numbered by element in the order of the structure's list, and are given only where an element's atoms differ by 0.05 e or more.", "A Bader charge is not an oxidation state: in a salt it's usually smaller, and in an alloy it also counts how the atoms share the space.", "Our own script averages the atoms' charges, and gives any maximum of the density on a bond between two like atoms of a non-metal or metalloid to those atoms.", "Electrons between the atoms, as in an electride, count as an atom's unless the density has a maximum there.", "The values leave out spin–orbit coupling."], "structure": {"cell": {"a": 4.682, "b": 8.051, "c": 6.541}, "sites": [["Nb", "2a", 0, 0, 0], ["W", "4k", 0.25, 0.25, 0.6647], ["Si", "4g", 0, 0.3383, 0], ["Si", "8l", 0.2424, 0.4186, 0.3343]], "relaxed_in": "r²SCAN", "starting_structure": "a calculated one from the Alexandria database"}, "values": {"mean_charges_e": {"Nb": 0.84, "W": 0.19, "Si": -0.2}, "charges_of_unlike_sites_e": {"Si1": -0.25, "Si2": -0.18}, "mean_basin_volumes_Å3": {"Nb": 13.0, "W": 15.3, "Si": 13.3}}, "ground_state": {"method": "r²SCAN", "program": "our DFT code", "energy_above_hull_meV_per_atom": 45, "magnetic_order": "none"}, "run_times": {"this_property": ["Our DFT code, r²SCAN single point with Bader charges (9 atoms, 756 k-points): 43 s on 4 vCPUs (AMD EPYC)."]}}